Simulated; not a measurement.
{"formula": "Cs2Hg2SnCl4", "space_group": "I4/mmm", "property": "Bader charges", "method": {"name": "r²SCAN+rVV10, with Bader's analysis of the density", "program": "our DFT code", "known_error": "In our tests on over 100 crystals, our DFT code's and VASP's mean charges of an element differed by 0.01 e in the median, and by about 0.3 e at most, in perchlorates, where our DFT code's match a calculation with all the electrons."}, "notes": ["A Bader charge is not an oxidation state: in a salt it's usually smaller, and in an alloy it also counts how the atoms share the space.", "Our own script averages the atoms' charges, and gives any maximum of the density on a bond between two like atoms of a non-metal or metalloid to those atoms.", "Electrons between the atoms, as in an electride, count as an atom's unless the density has a maximum there.", "The values leave out spin–orbit coupling."], "structure": {"cell": {"a": 8.193, "c": 8.452}, "sites": [["Cs", "4d", 0, 0.5, 0.25], ["Hg", "4e", 0, 0, 0.3369], ["Sn", "2a", 0, 0, 0], ["Cl", "8h", 0.2374, 0.2374, 0]], "relaxed_in": "r²SCAN+rVV10", "starting_structure": "a calculated one from the Alexandria database"}, "values": {"mean_charges_e": {"Cs": 0.86, "Hg": 0.07, "Sn": 1.15, "Cl": -0.75}, "mean_basin_volumes_Å3": {"Cs": 36.3, "Hg": 31.8, "Sn": 20.8, "Cl": 31.7}}, "ground_state": {"method": "r²SCAN+rVV10", "program": "our DFT code", "energy_above_hull_meV_per_atom": 51, "magnetic_order": "none"}, "run_times": {"this_property": ["Our DFT code, r²SCAN+rVV10 single point with Bader charges (9 atoms, 7×7×7 k-mesh): 43 s on 4 vCPUs (Intel Xeon)."]}}